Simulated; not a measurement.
{"material": "amorphous Sn₆₄Ga₃₆ oxide", "nominal_atomic_percent": {"Ga": 12.77, "O": 64.54, "Sn": 22.7}, "how_its_cells_were_made": "The learned potential PET-MAD-S 1.6 cooled 6 melts of about 100 atoms (starting temperature 3100 to 3600 K) at 69 to 79 K/ps, with its pressure corrected to DFT's, to 45% of their starting temperature, and then to 300 K in a few ps. VASP, in r²SCAN+rVV10 without spin, then relaxed each glass's atoms and volume at 0 K. Springs kept the hot anions from pairing. So fast a quench leaves more disorder than a real glass has, and the composition may really crystallise or unmix.", "cells": 6, "density": {"method": "The volume that VASP's r²SCAN+rVV10 gave after the learned potential's quench.", "known_error": "It was 4% from the measured density (root mean square) in 45 oxide glasses and dense films.", "g_per_cm3": 6.19}, "thermal_conductivity": {"method": "Calculated by the harmonic theory of Allen and Feldman, in r²SCAN+rVV10 without spin, by our plane-wave PAW DFT code. That relaxed each cell's atoms again at its volume, to 0.003 eV/Å, and found its force constants by perturbation theory, at 500 eV and Γ. They were interpolated to 4×4×4 wavevectors, with the long-ranged forces of the Born charges. A mode's diffusivity sums its couplings to the others by the heat flux, and we gave that sum's delta function a Gaussian's standard deviation of 1.1 to 1.2 meV, which is four spacings of the lower half of the modes. The modes have Bose–Einstein statistics, and the structure is frozen at every temperature. Anharmonicity, the long free paths of sound waves, any electrons' heat and a film's interfaces are left out.", "known_error": "It usually reads low, and it failed its check on films. For about 55 bulk oxide glasses at room temperature, it gave a median 0.8 of the measured value, and 0.65 to 1.1 for eight in ten. About a quarter of those were measured as diffusivities, which we multiplied by our own heat capacities. For 19 oxide and nitride films the median was 0.8 too, but that range was 0.5 to 1.6, and it predicted the changes between one laboratory's films no better than assuming none. In–Zn and In–Ga–Zn oxides read 0.45 to 0.75, and no oxide of Hf or Zr could be checked. Other temperatures are nearly unchecked, and the cold values can be much lower still, as Si₃N₄'s was at 100 K.", "numerical_tests": "In tests on three to fourteen oxide cells each, other k-points, a higher cutoff or HSE06 moved the value at 300 K by under 2%. Twice the atoms moved Al₂O₃'s by 2%, and SiO₂'s by −1 ± 8%. VASP's force constants, with our own sum, agreed within 3% in two cells.", "cautions": ["Some of these results are doubtful; see the notes after them."], "at_300_k_w_per_m_k": 0.849, "its_standard_error_over_the_cells": 0.02, "by_cell_at_300_k_w_per_m_k": {"1": 0.879, "2": 0.804, "3": 0.805, "4": 0.865, "5": 0.903, "6": 0.84}, "thermal_diffusivity_at_300_k_mm2_per_s": 0.34, "by_temperature_w_per_m_k": {"100 K": 0.451, "150 K": 0.608, "200 K": 0.717, "250 K": 0.795, "300 K": 0.849, "400 K": 0.917, "500 K": 0.955, "600 K": 0.978}, "notes_on_the_results": {"cautions": ["In cell 6, some interpolated modes away from Γ are imaginary, and are left out.", "In cell 6, halving or doubling the Gaussian changes the value at 100 K by 12%."]}}, "minimum_thermal_conductivity": {"method": "Cahill and Pohl's formula, for comparison, with the speeds of sound from Voigt's averages of VASP's r²SCAN+rVV10 elastic constants. For those a learned potential proposed how the ions follow a strain.", "known_error": "For about 75 oxides and nitrides, the value at 300 K was a median 1.0 times the measured one, and 0.7 to 1.6 for eight in ten. Such cells' Young's moduli average about a fifth under the measured ones, so the speeds are probably a tenth low.", "longitudinal_and_transverse_speeds_km_per_s": [5.37, 2.82], "at_300_k_w_per_m_k": 1.0, "at_high_temperature_w_per_m_k": 1.1}, "thermodynamics": {"method": "Our harmonic sums over the same r²SCAN+rVV10 modes of our DFT code, at constant volume.", "known_error": "They weren't checked against measurements. They leave out anharmonicity, expansion, the glass transition and the configurational entropy.", "heat_capacity_j_per_g_k": {"100 K": 0.165, "150 K": 0.249, "200 K": 0.315, "250 K": 0.366, "300 K": 0.403, "400 K": 0.451, "500 K": 0.479, "600 K": 0.496}, "vibrational_entropy_at_300_k_j_per_k_and_mole_of_atoms": 19.3, "zero_point_energy_mev_per_atom": 69.9}, "vibrations": {"method": "Our sums over the same harmonic r²SCAN+rVV10 modes and Allen–Feldman diffusivities of our DFT code, with the cells pooled. A participation ratio is 1 where all atoms share a mode's energy equally.", "known_error": "They weren't checked against measurements. In four cells of various glasses, VASP's wavenumbers agreed within about 5 cm⁻¹ (root mean square). So small a cell describes the lowest band poorly, and overstates a localised mode's participation ratio.", "columns": ["per cent of the modes", "their mean diffusivity in mm²/s", "per cent of the conductivity at 300 K", "their mean participation ratio at Γ", "per cent of the infrared intensity at Γ, by the Born charges of every cell"], "by_wavenumber_per_cm": {"0 to 50": [1.2, 1.168, 5.4, 0.2, 0.1], "50 to 100": [6.6, 0.555, 14.1, 0.27, 0.9], "100 to 150": [9.8, 0.453, 16.9, 0.32, 1.5], "150 to 200": [9.6, 0.41, 14.6, 0.38, 3.3], "200 to 250": [9.4, 0.352, 11.8, 0.41, 6.4], "250 to 300": [8.5, 0.304, 8.8, 0.41, 8.2], "300 to 350": [7.0, 0.252, 5.7, 0.37, 9.0], "350 to 400": [5.4, 0.183, 3.0, 0.3, 5.9], "400 to 450": [5.3, 0.213, 3.2, 0.25, 11.3], "450 to 500": [6.1, 0.259, 4.1, 0.26, 11.7], "500 to 550": [5.7, 0.25, 3.4, 0.25, 10.8], "550 to 600": [5.4, 0.24, 2.8, 0.25, 10.6], "600 to 650": [5.0, 0.228, 2.2, 0.22, 7.5], "650 to 700": [5.0, 0.222, 1.9, 0.21, 5.7], "700 to 750": [4.7, 0.181, 1.3, 0.16, 3.5], "750 to 800": [3.3, 0.108, 0.5, 0.1, 2.2], "800 to 850": [1.4, 0.03, 0.1, 0.04, 0.7], "850 to 900": [0.5, 0.011, 0.0, 0.02, 0.5]}}, "dielectric_response": {"method": "Perturbation theory in r²SCAN+rVV10 by our DFT code, on a shifted 2×2×2 mesh, with the ions' part from the harmonic modes at Γ. One soft mode can dominate that part in a cell, so these are medians over every cell.", "known_error": "These weren't themselves checked against measurements. In 356 oxide cells both constants were a median 2% above those of a method in VASP, whose static constant erred by about 25% against measured oxides. That one was 1.6 to 1.8 times too high for five of nine films with much La or Zr, and only 0.4 to 0.6 of the four highest measured constants, those of Nb₂O₅, SrTa₂O₆, LaLuO₃ and a bismuth borate.", "electronic_dielectric_constant": 4.08, "static_dielectric_constant": 14.2, "mean_born_charges_e": {"Ga": 3.08, "O": -2.05, "Sn": 4.1}}, "run_times": ["r²SCAN+rVV10 relaxation, perturbation theory with a field and Allen–Feldman sums in our DFT code, 6 runs (96 to 104 atoms): 639 to 732 s each on 16 vCPUs (AMD EPYC)."]}